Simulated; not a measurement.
{"fragment": "BHCl", "formula": "BHCl", "face": "Mo(111)", "about": "Part of a network of reactions for the thermal atomic layer deposition of Mo on itself. The slab was cut from the crystal at rev-vdW-DF2's lattice (a = 3.149 Å), and is 9.7 Å thick, with its lowest 50% of atoms held. In rev-vdW-DF2 its surface energy is 8% above that of the lowest face that was tried, (110). In rev-vdW-DF2's tests of this slab with Cl, CO and an adatom, a finer k-mesh than the energies' moved an energy of adsorption by up to 0.03 eV (1.5%), a wider cell (where the site was the same) by 0.010 eV (0.6%), and more held layers by 0.06 eV (3.7%), where the percentages are of those energies' mean size.", "method": "Plane-wave PAW DFT. rev-vdW-DF2 made the structures and vibrations, from starts that learned potentials proposed, and r²SCAN+rVV10, optB88-vdW and RPBE are single points on those structures. optB88-vdW is close kin to rev-vdW-DF2, so their agreement shows little, and RPBE has no dispersion, so it binds large fragments too weakly. A star marks what is adsorbed. Each fragment is alone in its cell on a clean face, where a film that grows is crowded and rough. Energies are electronic, with no zero-point energy unless they say so. The slab is Mo84, with its lowest 42 atoms held, in a cell of 1.20 nm² by 25 Å, with a dipole correction. Its k-mesh is 2×2 shifted for structures and 3×3 shifted for energies, which are extrapolated from a Gaussian smearing of 0.2 eV. Each energy had a search for lower electronic states. rev-vdW-DF2's also tested for a magnet, and the other methods have spin only where it found one. Free molecules and solids were relaxed in rev-vdW-DF2 too, in cells and meshes of their own, and each method has one cutoff for them and the slab. Atoms count as bonded within 1.22 times the sum of their covalent radii plus 0.1 Å, and hollows of different stacking aren't told apart. Wavenumbers are with the slab held still, so by the reduced mass the stretch of a bond to one of its atoms is too low, by up to about half where that atom is much the lighter.", "search": "The learned potential PET-MAD relaxed 40 starts, which were made by docking it at random sites. Another learned potential relaxed 96 more starts. DFT relaxed 3 of the proposed structures.", "known_errors": ["Against 9 binding energies of H, O and small molecules on Ru, Rh and Ir, derived from measurements, the mean absolute error was 0.33 eV (29% of the mean size) in rev-vdW-DF2, 0.49 (43%) in r²SCAN+rVV10, 0.33 (29%) in optB88-vdW and 0.29 (25%) in RPBE. In rev-vdW-DF2, all of them were too strong. RPBE's error is mostly that of NH₃ and two alkanes, which it binds too weakly or not at all. In rev-vdW-DF2, 7 differences between them of over 0.2 eV (0.61 on average) were 25% off, and 100% had the right sign. So rev-vdW-DF2 missed our pass mark (0.2 eV and 25%, with differences under 50% off and 85% right in sign). Trends between faces are barely tested. No measured case had a halogen, a precursor or a large ligand, or was on Mo or a compound.", "A random 75 early fragments were searched again, about three times as hard and from another seed. In rev-vdW-DF2 that found a state over 0.1 eV lower (3% of a mean formation energy) in 6 of them, by at most 0.8 eV. The larger ones among them had had about 50 to 65 starts on PET-MAD, where later ones have 112."], "first_starts_that_became_something_else_on_PET-MAD": {"BH* + Cl*": 40}, "outcome": "No minimum was found in which it stays whole. In rev-vdW-DF2 the lowest of its starts relaxed to BH* + Cl*.", "run_times": ["a search for a fragment's poses with the learned potential PET-MAD (87 atoms): 133 s on 16 vCPUs (AMD EPYC).", "relaxations with a learned potential, and not DFT (87 atoms): 29 s on one shared H100.", "rev-vdW-DF2 relaxation of a slab, 4 runs (84 to 87 atoms): 71 to 287 s each on 16 vCPUs (AMD EPYC, Intel Xeon).", "rev-vdW-DF2 single point on a slab, with a search for lower electronic states, 2 runs (84 atoms): 55 to 929 s each on 16 vCPUs (AMD EPYC, Intel Xeon).", "r²SCAN+rVV10 single point on a slab, with a search for lower electronic states (84 atoms): 183 s on 16 vCPUs (AMD EPYC).", "optB88-vdW single point on a slab, with a search for lower electronic states (84 atoms): 81 s on 16 vCPUs (Intel Xeon).", "RPBE single point on a slab, with a search for lower electronic states (84 atoms): 168 s on 16 vCPUs (Intel Xeon)."]}